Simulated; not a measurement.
{"formula": "Y2Ag5Al5", "space_group": "Pmmm", "property": "orbital make-up of the electronic states", "method": {"name": "r²SCAN, with Löwdin's projections of the states", "program": "our DFT code", "known_error": "In our tests on 61 crystals, our DFT code and VASP agreed within 0.05 eV on a centre and 1 point on a share nine times in ten, but another choice of orbitals often changes a share by 10 to 60% of itself, and typically moves a centre by 0.1 eV, or by 0.3 for an early metal's d and 0.7 for a metal's p."}, "notes": ["Our DFT code projects the states on free atoms' orbitals, made orthogonal by Löwdin's method, and our own script averages over energy, so counts and shares are approximate.", "A shell's centre is the mean energy of the middle 80% of its filled states, over all its element's atoms, and its marks are the means around their 10% and 90% points. Its count includes its share of the bonds, so a formally empty shell has one too.", "Energies are from the Fermi level, and states are counted down to −12 eV, or −17 for Y 4d and Al 3p. A shell may have gaps between its marks, so its centre is a mean and needn't be a level. Weight in a distant band can pull a mark far out, and the centre too.", "Densities of states are of both spins, and are converged to about 5%, except beside narrow peaks and in dips. Those at the Fermi level are averaged over about 0.1 eV, so beside a steep edge they take in its tail.", "The rest of the states lies in shells that aren't named, such as most elements' outer s, or in no orbital, as between the atoms. Most metals' empty p shells aren't projected on, so their neighbours' counts and shares take in part of that weight.", "The d shell of Y is wide enough to take in part of the neighbours' states, so its weight in the filled states and at the Fermi level can be too high."], "structure": {"cell": {"a": 4.4, "b": 5.41, "c": 9.483}, "sites": [["Y", "1a", 0, 0, 0], ["Y", "1g", 0, 0.5, 0.5], ["Ag", "1d", 0.5, 0, 0.5], ["Ag", "2q", 0, 0, 0.3211], ["Ag", "2r", 0, 0.5, 0.1659], ["Al", "1f", 0.5, 0.5, 0], ["Al", "4v", 0.5, 0.2518, 0.2552]], "relaxed_in": "r²SCAN", "starting_structure": "a calculated one from the Open Quantum Materials Database"}, "values": {"filled_shells": {"Y 4d": {"electrons_per_atom": 2.1, "centre_eV": -2.22, "lower_mark_eV": -6.5, "upper_mark_eV": -0.3}, "Ag 4d": {"electrons_per_atom": 9.7, "centre_eV": -5.83, "lower_mark_eV": -6.8, "upper_mark_eV": -4.5}, "Al 3p": {"electrons_per_atom": 2.6, "centre_eV": -3.4, "lower_mark_eV": -7.4, "upper_mark_eV": -0.7}}, "states_at_the_fermi_level_per_eV_per_atom": 0.28, "mean_states_per_eV_per_atom_in_ranges_from_the_fermi_level": {"−1.5 to 0 eV": 0.39, "−0.3 to 0 eV": 0.31, "0 to 0.3 eV": 0.26, "0 to 1.5 eV": 0.3}, "shares_at_the_fermi_level_percent": {"Al 3p": 38, "Y 4d": 37, "Ag 4d": 7, "the rest": 19}, "states_at_the_fermi_level_per_eV_per_atom_of_its_element": {"Y 4d": 0.62, "Ag 4d": 0.047, "Al 3p": 0.26}}, "ground_state": {"method": "r²SCAN", "program": "our DFT code", "energy_above_hull_meV_per_atom": 0, "magnetic_order": "none"}, "notes_on_the_results": {"notes": ["Within 1.5 eV of the Fermi level the density of states, per eV and atom and averaged over about 0.1 eV, is highest (0.48) at +1.45 eV. Within 1.5 eV of the Fermi level it is lowest (0.20) at +0.35 eV."]}, "run_times": {"this_property": ["Our DFT code, r²SCAN single point with density of states (12 atoms, 224 k-points, 1,260-point k-mesh for the density of states): 26 s on 16 vCPUs (AMD EPYC)."]}}